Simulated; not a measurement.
{"formula": "SnP2S6", "space_group": "R3", "property": "relaxed structure and ground state", "method": {"name": "optB88-vdW", "program": "VASP 6.6.1", "in_general": "The crystal is relaxed with density functional theory in VASP, a plane-wave PAW code, using optB88-vdW, a nonlocal van der Waals functional, with spin. DFT starts from a learned potential's guess (PET-MAD or PET-OMat) where that lies near the starting structure, and from the starting structure too where the guess goes far. A few collinear magnetic orders are tried wherever a moment survives, and the relaxation keeps the starting symmetry unless such an order lowers it. All this is at 0 K, for perfectly ordered crystals, without zero-point energy, spin–orbit coupling or a Hubbard U. VASP gives the energies, forces and stresses, and our own optimiser moves the atoms and the cell, with the stress corrected for the finite cutoff."}, "values": {"volume_Å3_per_atom": 23.01, "density_g_per_cm3": 2.99, "formation_energy_eV_per_atom": -0.302, "band_gap_eV": 1.01, "least_direct_gap_eV": 1.24, "magnetic_order": "none"}, "structure": {"cell": {"a": 6.07, "c": 19.474}, "sites": [["Sn", "3a", 0, 0, 0], ["P", "3a", 0, 0, 0.2747], ["P", "3a", 0, 0, 0.3903], ["S", "9b", 0.0097, 0.3408, 0.0855], ["S", "9b", 0.0111, 0.6732, 0.9135]], "relaxed_in": "optB88-vdW", "starting_structure": "a calculated one from the Materials Project", "before_relaxation": {"space_group": "R3", "cell": {"a": 6.059, "c": 20.255}, "sites": [["Sn", "3a", 0, 0, 0], ["P", "3a", 0, 0, 0.2782], ["P", "3a", 0, 0, 0.3877], ["S", "9b", 0.0183, 0.3397, 0.0816], ["S", "9b", 0.0191, 0.6808, 0.9179]]}}, "notes_on_the_results": {"notes": ["Relaxed SnP₂S₆: space group R3, 9 atoms in the primitive cell, 23.01 Å³ per atom, 2.99 g/cm³", "Neighbours: Sn has 6 S at 2.63 Å [SnS₆ octahedron, angles 83 to 98°]. P1 has 3 S at 2.05 Å and 1 P at 2.25 Å. P2 has 3 S at 2.05 Å and 1 P at 2.25 Å. S1 has 1 P at 2.05 Å and 1 Sn at 2.63 Å (P–S–Sn 103°). S2 has 1 P at 2.05 Å and 1 Sn at 2.63 Å (P–S–Sn 103°).", "The strongest bonds, judged by their lengths, form layers, and the shortest contact between those is S–S at 3.72 Å.", "Formation energy: −0.302 eV per atom, from grey Sn (space group Fd-3m), black P (space group Cmce; measured enthalpies usually start from red P or else from white P, which lies higher) and orthorhombic S₈ (space group Fddd).", "Magnetism: no moments survive from a start with parallel spins.", "Band gap (optB88-vdW): 1.01 eV, indirect, from a point near k = (0.67, −0.34, 0.26) to Γ. The least direct gap is 1.24 eV, at a point near k = (0.65, −0.34, 0.22). Here k is in the reciprocal axes of the conventional cell."]}, "run_times": {"this_calculation": ["VASP, optB88-vdW single point (9 atoms, 25 k-points, spin-polarised, light settings): 24 s on 16 vCPUs (AMD EPYC).", "The learned potential PET-OMat, finite-difference Hessian to precondition DFT's relaxation, 2 runs (9 atoms): 6 to 9 s each on 4 vCPUs (Intel Xeon).", "VASP, optB88-vdW relaxation, 2 runs (9 atoms): 1.8 min (25 k-points, 5 steps) and 1.8 min (100 k-points, 3 steps) on 16 vCPUs (AMD EPYC).", "VASP, optB88-vdW single point with band energies (9 atoms, 4×4×4 k-mesh, bands at 127 k-points): 84 s on 16 vCPUs (AMD EPYC).", "Together these used 87 vCPU-minutes."]}}